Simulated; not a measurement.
{"formula": "YOF", "space_group": "Pnma", "property": "quasiparticle band gap", "method": {"name": "G₀W₀ from r²SCAN, without phonons or spin–orbit coupling, but for the values that name the coupling", "program": "dft", "known_error": "In our tests on 11 crystals to which it gave over 7 eV, G₀W₀ from r²SCAN missed the measured band gap by 0.45 eV on average and by up to 0.9, and was too wide in all five oxides and too narrow in three of four fluorides."}, "notes": ["For the gap with spin–orbit coupling, each band edge is moved as the coupling moves it in r²SCAN.", "Excitons absorb light below this gap: by some tens of meV in a covalent semiconductor, by up to several tenths of an eV in an oxide, and by 1 to 4 eV where molecular ions or separate groups, such as NO₂⁻ or VO₄³⁻, hold them.", "The DFT code gives the quasiparticle levels, and our own scripts extrapolate them in plane waves and k-points and interpolate them onto a denser mesh of k-points.", "Coordinates of k are in the reciprocal axes of the conventional cell."], "caution": "Some of these results are doubtful; see the notes after them.", "structure": {"cell": {"a": 7.617, "b": 3.798, "c": 5.41}, "sites": [["Y", "4c", 0.128, 0.25, 0.2118], ["O", "4c", 0.3605, 0.25, 0.4831], ["F", "4c", 0.3939, 0.25, 0.9834]], "relaxed_in": "r²SCAN", "starting_structure": "a calculated one from the Open Quantum Materials Database"}, "values": {"band_gap_eV": 8.04, "gap_type": "direct, or nearly so", "valence_top_at": "Γ", "conduction_bottom_at": "Γ", "least_direct_gap_eV": 8.04, "numerical_error_eV": 0.1, "quasiparticle_weight_at_valence_top": 0.78, "quasiparticle_weight_at_conduction_bottom": 0.86, "gap_between_the_same_states_in_r²SCAN_eV": 6.21, "gap_between_the_same_states_with_bare_exchange_eV": 15.6, "band_gap_with_spin_orbit_eV": 8.04, "least_direct_gap_with_spin_orbit_eV": 8.04}, "measured": ["Measured on YOF (R-3m): band gap 7.2 eV (powder)."], "ground_state": {"method": "r²SCAN", "program": "dft", "energy_above_hull_meV_per_atom": 13, "band_gap_eV": 6.01, "magnetic_order": "none"}, "notes_on_the_results": {"notes": ["Those differ slightly, which adds to the error of any difference between the runs, and can by itself fail a check.", "Other k-points, in another valley or along a flat band, lie so near an edge in energy that whether the gap is direct is too close to tell. Taken at face value, the valence band is 0.01 eV lower at a point near k = (0, 0, 0.25) than at Γ.", "In r²SCAN the conduction-band bottom lies elsewhere, at a point near k = (0, 0.46, 0). G₀W₀ puts the band there 0.18 eV above its own bottom.", "On 32 k-points, with the screening and the empty bands cut off at 100 eV, G₀W₀'s gap is an unconverged 7.40 eV. Extrapolating the mesh, from 16 and 32 points, changes that by −0.01 eV. Extrapolating the basis, by runs with harder PAW files and cutoffs of up to 260 eV on a coarser mesh, and by a remainder that is fitted to higher cutoffs in small cells, changes it by +0.65 eV. The numerical error is about ±0.10 eV, mostly from the basis.", "Leaving out phonons usually makes so wide a gap wider than the real one, but G₀W₀ itself can fall short here, and the two errors then partly cancel: against measured gaps with the phonons' narrowing removed, G₀W₀ from r²SCAN was 0.3 eV too narrow in MgO and 0.9 in LiF.", "Spin–orbit coupling changes r²SCAN's gap by under 0.02 eV.", "The remaining notes are on the crystal's structure and ground state.", "The crystal lies 13 meV per atom above another structure of this formula, a measured one (COD 2106385) in space group R-3m."]}, "run_times": {"this_property": ["G₀W₀@r²SCAN quasiparticle energies with their ground state, 3 runs (12 atoms, 403 bands, 100 eV screening cutoff): from 8 s (4 k-points) to 50 s (32 k-points) on 4 vCPUs (AMD EPYC), summing to 82 s.", "G₀W₀@r²SCAN quasiparticle energies with their ground state, 3 runs (12 atoms, 4 k-points): from 99 s (430 bands, 105 eV screening cutoff) to 25 min (1,538 bands, 260 eV screening cutoff) on 4 vCPUs (AMD EPYC), summing to 31 min.", "r²SCAN single point with band energies, 2 runs (12 atoms, 60 k-points): 6 s (bands at 4 k-points) and 7 s (bands at 7 k-points) on 4 vCPUs (AMD EPYC).", "r²SCAN+SOC single point with band energies (12 atoms, 60 k-points, with a search for the band edges over many further k-points): 8 s on 16 vCPUs (AMD EPYC).", "Together these used 2.2 vCPU-hours."]}}